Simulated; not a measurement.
{"formula": "Ba(OH)I", "space_group": "Pnma", "property": "self-trapping of a carrier as a small polaron", "of": {"carrier": "electron"}, "method": {"name": "r²SCAN+rVV10 supercell at one k-point, searched from several distortions in PBEsol, with the carrier's self-interaction avoided by taking its energy from an orbital of the distorted, neutral cell and its forces from a run with a twentieth of it, and corrected for the cell's size", "program": "VASP 6.6.1, with our DFT code for the permittivities, and pydefect 0.10.1 for the correction", "known_error": "In 34 cases in oxides and halides, of which only three were free holes, it agreed with measurement on whether a carrier traps itself."}, "notes": ["The supercell has 64 atoms, and its images lie 12.0 Å apart. In that cell, at one mean-value k-point, away from Γ, VASP relaxed two starting distortions with PBEsol, and then with r²SCAN+rVV10 the lowest that stayed localised. In r²SCAN+rVV10, at that k-point, the undistorted cell's lowest empty orbital is 67% on Ba, 19% on I and 9% on O, counting only what lies within spheres about the atoms, which would miss much of it if it is s-like. The electron's level is the energy of the lowest empty orbital of the distorted, neutral cell.", "A starting distortion around a single atom was calculated for Ba, and for no other element.", "The values leave out spin–orbit coupling.", "The remaining notes are on the crystal's structure and ground state.", "The gap in r²SCAN+rVV10 is typically 20 to 30% too narrow, by our tests.", "With spin–orbit coupling a gap in r²SCAN+rVV10 is usually too narrow, so it needn't be nearer the real one than the gap without."], "structure": {"cell": {"a": 7.981, "b": 4.481, "c": 11.002}, "sites": [["Ba", "4c", 0.1884, 0.25, 0.0813], ["O", "4c", 0.3676, 0.25, 0.4646], ["H", "4c", 0.285, 0.25, 0.4005], ["I", "4c", 0.4695, 0.25, 0.8195]], "relaxed_in": "r²SCAN+rVV10", "starting_structure": "a calculated one from the Materials Project"}, "values": {"trapping_energy_eV": 0.0}, "ground_state": {"method": "r²SCAN+rVV10", "program": "our DFT code", "energy_above_hull_meV_per_atom": 0, "magnetic_order": "none"}, "notes_on_the_results": {"notes": ["A localised electron is only metastable, and costs 0.03 eV more than a free one at the conduction-band bottom. So the trapping energy is given as 0, though that cost is within this method's error. Its level lies 0.67 eV below that edge, and the distortion costs 0.70 eV.", "35% of its orbital is on one Ba, with 16% on one O and 11% on another Ba, up to 5.1 Å away. The first Ba's 3 bonds to O, of 2.63 Å, lengthen by 0.08 Å, and its 5 bonds to I, of 3.65 to 3.69 Å, change by between −0.03 and +0.08 Å. The Ba moves 0.19 Å relative to those neighbours. Farther out, one H at 3.56 Å moves most, by 0.34 Å inwards.", "These energies already include pydefect's correction for the cell's small size, mostly for the ions' polarisation beyond it. It lowers the electron's energy by 0.27 eV and deepens its level by 0.55 eV, but those parts depend on the supercell, and only the totals belong to the crystal. The correction uses a high-frequency permittivity of 3.3 to 3.5 by axis, and a static permittivity of 7.2 to 9.9 by axis."]}, "run_times": {"this_property": ["Our DFT code, r²SCAN single point, 2 runs (16 atoms): 10 s (30 k-points) and 23 s (108 k-points) on 4 vCPUs (AMD EPYC).", "Our DFT code, r²SCAN single point with band energies (16 atoms, 30 k-points, bands at 66 k-points): 23 s on 16 vCPUs (Intel Xeon).", "Our DFT code, r²SCAN single point with band energies, 2 runs (16 atoms, 30 k-points): 13 s (bands at 6 k-points) and 14 s (bands at 9 k-points) on 4 vCPUs (AMD EPYC).", "Our DFT code, r²SCAN DFPT Γ-point phonons, permittivity and Born charges with their ground state (16 atoms, 30 k-points, further k-points of its own for the field's response): 44 s on 16 vCPUs (AMD EPYC).", "pydefect, finite-size charge corrections, 3 runs: 4 to 6 s each on 4 vCPUs (AMD EPYC), summing to 15 s."]}}